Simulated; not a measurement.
{"formula": "CsRbZn2As2", "space_group": "P-3m1", "property": "band gap", "method": {"name": "HSE06, without phonons or spin–orbit coupling, but for the values that name the coupling", "program": "dft", "known_error": "In our tests on 150 semiconductors to which it gave 1 to 4 eV, HSE06 missed the measured gap by 0.3 eV on average, and was up to about 1 eV too narrow in ionic ones."}, "notes": ["In our tests on 16 gaps under 4 eV, HSE06 with the coupling was 0.2 eV narrower than measured on average, and it can be 1 eV narrower in an ionic crystal."], "structure": {"cell": {"a": 4.22, "c": 11.251}, "sites": [["Cs", "1a", 0, 0, 0], ["Rb", "1b", 0, 0, 0.5], ["Zn", "2d", "1/3", "2/3", 0.26], ["As", "2d", "1/3", "2/3", 0.7407]], "relaxed_in": "r²SCAN+rVV10", "starting_structure": "a calculated one from the Alexandria database"}, "values": {"band_gap_eV": 1.11, "gap_type": "direct", "valence_top_at": "Γ", "conduction_bottom_at": "Γ", "least_direct_gap_eV": 1.11, "band_gap_with_spin_orbit_eV": 1.03}, "ground_state": {"method": "r²SCAN+rVV10", "program": "dft", "energy_above_hull_meV_per_atom": 2, "band_gap_eV": 0.77, "magnetic_order": "none"}, "notes_on_the_results": {"notes": ["The gap with spin–orbit coupling is HSE06's, less the 0.08 eV that the coupling takes from the gap in r²SCAN on this structure."]}, "run_times": {"this_property": ["HSE06 single point with band energies (6 atoms, 144 k-points, bands at 2 k-points): 19 s on 16 vCPUs (AMD EPYC).", "r²SCAN single point, 2 runs (6 atoms): 5 s (72 k-points) and 7 s (243 k-points) on 4 vCPUs (AMD EPYC).", "r²SCAN single point with band energies, 2 runs (6 atoms, 144 k-points): 5 s (bands at 4 k-points) and 11 s (bands at 122 k-points) on 4 vCPUs (AMD EPYC).", "r²SCAN+SOC single point with band energies (6 atoms, 144 k-points, with a search for the band edges over many further k-points): 12 s on 16 vCPUs (AMD EPYC).", "Together these used 10 vCPU-minutes.", "Of these, the runs added for a study of the band edges with spin–orbit coupling (methods run: r²SCAN, r²SCAN+SOC) used 5.1 vCPU-minutes.", "A calculation may also rest on runs that weren't added for it."]}}